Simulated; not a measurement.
{"formula": "Pt2RhSn", "space_group": "P4/mmm", "property": "phonon-limited electrical resistivity", "method": {"name": "Harmonic phonons and their coupling to the electrons by linear response in PBEsol, with spin–orbit coupling, and then the Boltzmann equation, whose result our own script scales to the converged plasma energy", "program": "dft", "known_error": "In our tests on 16 heavy metals it gave 0.6 to 1.3 times the measured resistivities, and typically 0.85 times."}, "notes": ["The mesh of phonons stands for a supercell 12 Å wide. The electrons' smearing of 0.4 eV, with which the phonons were calculated, can hide a weak charge-density wave. For the sums over the Fermi surface, the phonons and their coupling were interpolated onto a much denser mesh.", "The resistivity that is given without an axis is the inverse of the conductivity's mean over directions, the mean free path is a mean too, and the plasma energy a root mean square.", "In our tests on 19 superconductors, which were without spin–orbit coupling, λ in PBEsol missed the value inferred from experiment by a factor of 1.4 on average.", "It's in PBEsol since we don't run r²SCAN's linear response with spin–orbit coupling."], "caution": "Some of these results are doubtful; see the notes after them.", "values": {"resistivity_300K_microohm_cm": 39, "resistivity_by_axis_300K_microohm_cm": {"a": 45, "c": 31}, "resistivity_rise_300K_percent_per_K": 0.35, "resistivity_77K_microohm_cm": 7.4, "resistivity_of_8nm_wire_along_best_of_three_axes_300K_microohm_cm": 45, "current_weighted_mean_free_path_300K_nm": 4.0, "drude_lifetime_300K_fs": 11, "electronic_thermal_conductivity_by_wiedemann_franz_300K_W_per_m_K": 19, "plasma_energy_eV": 3.4, "plasma_energy_by_axis_eV": {"a": 3.1, "c": 3.8}, "root_mean_square_fermi_speed_1e6_m_per_s": 0.3, "states_of_both_spins_at_fermi_level_per_eV_per_atom": 0.74, "electron_phonon_coupling_lambda": 0.38, "transport_electron_phonon_coupling": 0.41, "phonon_energy_below_which_half_of_the_transport_coupling_lies_meV": 12, "phonon_energy_below_which_half_of_the_resistivity_at_77K_lies_meV": 12}, "structure": {"cell": {"a": 3.953, "c": 4.057}, "sites": [["Pt", "2e", 0, 0.5, 0.5], ["Rh", "1a", 0, 0, 0], ["Sn", "1c", 0.5, 0.5, 0]], "relaxed_in": "r²SCAN", "starting_structure": "a calculated one from the Open Quantum Materials Database"}, "ground_state": {"method": "r²SCAN", "program": "dft", "energy_above_hull_meV_per_atom": 0, "magnetic_order": "none"}, "notes_on_the_results": {"notes": ["The values aren't for the structure given, but for the one to which it relaxes again in PBEsol without spin–orbit coupling, where its volume is 1.5% smaller.", "The density of states is averaged over much less than 0.1 eV, and a mean over that range differs from it.", "In μΩ cm, the resistivity is 1207 times the transport coupling, λ_tr, over the square of the plasma energy in eV, times 0.98 for how fully 300 K excites the phonons, and times 0.92 for the rest: the current favours the states that scatter least, and the bands change within kT of the Fermi level. The rise with temperature and the value at 77 K are by Ziman's formula, which at 77 K lay 10 to 80% above the full Boltzmann equation in our tests.", "The wire is a square one along c, the best of three directions at right angles, whose walls scatter every electron diffusely. Wires in other directions may differ: in our two tests on cubic metals, they gave up to 7% more in NiAl, and about twice as much in ReO₃.", "The mean free path isn't scaled to the converged plasma energy, and its convergence with the mesh for the Fermi surface wasn't checked. With an eighth of the points on the mesh for the Fermi surface, the resistivity comes out 1% lower, and the wire's differs by 1%. The full mesh's density of states is within 3% of the converged one. The phonons' own mesh wasn't refined. The phonons were calculated directly at none of the wavevectors that would double the primitive cell, so an instability there could be missed.", "The Fermi level lies on a narrow peak, where the density of states is 26% above its mean over about 0.2 eV either way. The smeared phonons don't feel that peak, and scattering would wash it out, so λ may be too high."]}, "run_times": {"this_property": ["PBEsol single point (4 atoms, 128 k-points): 4 s on 4 vCPUs (Intel Xeon).", "PBEsol relaxation, 2 runs (4 atoms): 8 s (588 k-points, 5 steps) and 20 s (3,168 k-points, 4 steps) on 4 vCPUs (Intel Xeon).", "PBEsol+SOC DFPT electron–phonon coupling with its ground state, Boltzmann resistivity and Eliashberg equations (4 atoms, 9×9×9 k-mesh, 3×3×3 q-mesh, 22×22×22 fine k- and q-mesh): 17 min on 60 vCPUs (Intel Xeon).", "Together these used 17 vCPU-hours."]}}